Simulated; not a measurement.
{"formula": "C13H19F2NO5", "space_group": "P-1", "property": "effective masses", "method": {"name": "r²SCAN+rVV10 without spin–orbit coupling or phonons, as the bare bands' conductivity masses, averaged over each edge's carriers at 300 K", "program": "The DFT code and BoltzTraP2 26.3.1"}, "notes": ["A carrier's mass is the harmonic mean over directions.", "The distance to the next band is the least at one k-point, among the states within 0.1 eV of the edge.", "A density-of-states mass gives the effective density of states at 300 K, and can lie under the conductivity mass where a band isn't parabolic.", "Values are capped at 50 mₑ. A heavier mass is only rough, and the interpolation's noise can make it far too light.", "Coordinates of k are in the reciprocal axes of the conventional cell.", "The remaining notes are on the crystal's structure and ground state.", "In a crystal of molecules, the gap in r²SCAN+rVV10 was typically 35 to 45% narrower than by G₀W₀ in our tests."], "structure": {"cell": {"a": 5.677, "b": 9.784, "c": 12.951, "alpha": 91.79, "beta": 94.58, "gamma": 94.93}, "sites": [["C", "2i", 0.0101, 0.2388, 0.263], ["C", "2i", 0.0681, 0.7599, 0.6266], ["C", "2i", 0.1463, 0.2375, 0.4523], ["C", "2i", 0.201, 0.207, 0.99], ["C", "2i", 0.2044, 0.6377, 0.6002], ["C", "2i", 0.2099, 0.0983, 0.9057], ["C", "2i", 0.2425, 0.8869, 0.6147], ["C", "2i", 0.2312, 0.6769, 0.2694], ["C", "2i", 0.3444, 0.823, 0.287], ["C", "2i", 0.4071, 0.5761, 0.2465], ["C", "2i", 0.4539, 0.8897, 0.1933], ["C", "2i", 0.4463, 0.5424, 0.1401], ["C", "2i", 0.4703, 0.4807, 0.6735], ["H", "2i", 0.0921, 0.2383, 0.5311], ["H", "2i", 0.0344, 0.0642, 0.8695], ["H", "2i", 0.1408, 0.7757, 0.7957], ["H", "2i", 0.0842, 0.1662, 0.0467], ["H", "2i", 0.1179, 0.3329, 0.2476], ["H", "2i", 0.1169, 0.1526, 0.2522], ["H", "2i", 0.1303, 0.2992, 0.9593], ["H", "2i", 0.0892, 0.6759, 0.2074], ["H", "2i", 0.1565, 0.9793, 0.632], ["H", "2i", 0.153, 0.6532, 0.3419], ["H", "2i", 0.2338, 0.1442, 0.4392], ["H", "2i", 0.2743, 0.3262, 0.4459], ["H", "2i", 0.2783, 0.6006, 0.7576], ["H", "2i", 0.2969, 0.8911, 0.5358], ["H", "2i", 0.2989, 0.0111, 0.9344], ["H", "2i", 0.3491, 0.5706, -0.0021], ["H", "2i", 0.3755, 0.2339, 0.0303], ["H", "2i", 0.4015, 0.8854, 0.6681], ["H", "2i", 0.5033, 0.4549, 0.5942], ["O", "2i", 0.2351, 0.6023, 0.5116], ["O", "2i", 0.3084, 0.5988, 0.0699], ["O", "2i", 0.3548, 0.9718, 0.1418], ["O", "2i", 0.3384, 0.1558, 0.8207], ["O", "2i", 0.4015, 0.5351, 0.8845], ["N", "2i", 0.3094, 0.574, 0.6839], ["F", "2i", 0.1761, 0.9048, 0.3164], ["F", "2i", 0.4857, 0.1728, 0.632]], "relaxed_in": "r²SCAN+rVV10", "starting_structure": "a measured one from the Crystallography Open Database"}, "values": {"electron_mass_mₑ": 4.6, "electron_masses_by_direction_mₑ": {"at 4° from the normal to the ab plane": 1.8, "at 3° from a": 12, "at 2° from the normal to the ac plane": "over 50"}, "electron_density_of_states_mass_mₑ": 5.4, "effective_density_of_conduction_states_at_300_K_per_cm3": 3.2e+20, "conduction_bottom_at": "Γ", "distance_to_the_next_conduction_band_eV": 0.08, "hole_mass_mₑ": 32, "hole_masses_by_direction_mₑ": {"at 3° from the normal to the ab plane": 13, "at 18° from a": "over 50", "at 18° from the normal to the ac plane": "over 50"}, "hole_density_of_states_mass_mₑ": 13, "effective_density_of_valence_states_at_300_K_per_cm3": 1.2e+21, "valence_top_at": "zone-boundary point k = (0.5, 0, 0)", "distance_to_the_next_valence_band_eV": 0.01}, "ground_state": {"method": "r²SCAN+rVV10", "program": "dft", "energy_above_hull_meV_per_atom": 190, "magnetic_order": "none"}, "notes_on_the_results": {"notes": ["Electrons, whose edge lies at Γ: 1.83 mₑ at 4° from the normal to the ab plane, 12.3 at 3° from a and 59 at 2° from the normal to the ac plane, with a harmonic mean of 4.65. Their density-of-states mass, with all bands and valleys, is 5.43 mₑ. At the edge's own wavevector, the next band lies 0.27 eV higher. Among the states within 0.1 eV of the edge, that vertical distance falls to about 0.08 eV.", "Holes, whose edge lies at the zone-boundary point k = (0.5, 0, 0): 12.7 mₑ at 3° from the normal to the ab plane, 96 at 18° from a and 290 at 18° from the normal to the ac plane, with a harmonic mean of 32.5. Their density-of-states mass, with all bands and valleys, is 13.3 mₑ. At the edge's own wavevector, the next band lies 0.11 eV lower. Among the states within 0.1 eV of the edge, that vertical distance falls to about 0.01 eV.", "The remaining notes are on the crystal's structure and ground state.", "Its volume ends 7% smaller than in the measured structure from which it began. The calculation leaves out thermal and zero-point expansion."], "on_the_method": {"known_error": "We have no test on crystals of molecules or on bands as narrow as its electrons' and holes', whose masses depend strongly on the functional, and whose real carriers often hop as small polarons."}}, "run_times": {"this_property": ["r²SCAN+rVV10 single point with band energies, 5 runs (80 atoms, 16 k-points): from 54 s (bands at 273 k-points) to 78 s (bands at 320 k-points) on 16 vCPUs, summing to 5.5 min.", "BoltzTraP2, band interpolation and Boltzmann transport (80 atoms, 6 bands, 583 irreducible k-points): 4 s on 4 vCPUs (Intel Xeon).", "Together these used 89 vCPU-minutes."]}}